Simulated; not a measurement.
{"subject": "Diffusion of one N adatom on Ag(110)", "series": ["Adatoms on Ag(110), in which the adatom changes", "N adatoms on metals' fcc (110) faces, in which the substrate's metal changes"], "substrate": "The cell has Ag₈₄ and one adatom, in 11.53 × 12.23 Å at 90°, and is 24.1 Å high. It was cut from the fcc crystal (a = 4.077 Å in r²SCAN+rVV10), with close-packed rows along x, and its lowest 36 atoms are held. The clean slab was relaxed in each semilocal method, also from one random shake, which found nothing lower by over 0.02 eV. No other reconstruction was tried, whatever the real face does.", "method": {"r²SCAN+rVV10": "Plane-wave PAW in the DFT code, with a cutoff of 510 eV (the middle of a smooth one), 3 × 3 k-points centred on Γ, Gaussian smearing of 0.15 eV extrapolated to zero, and a dipole correction. Sites and saddles were run without spin, unless a test of each found a lower magnetic state. Each site and saddle is converged to 0.03 eV/Å on DFT's own forces, and each saddle's DFT curvature along its path is negative or nearly zero, unless a doubt says otherwise. Forces had an SCF tolerance of 1e-6 eV an atom, which is looser than the default. Each energy had the default, and the program's search for lower electronic states.", "PBEsol": "Converged in the same way at its own lattice constant (-0.6%), with a cutoff of 510 eV. r²SCAN+rVV10's points didn't give its barriers, so it had a search of its own, from those paths.", "RPBE": "Converged in the same way at its own lattice constant (+3.3%), with a cutoff of 510 eV. Its points began at r²SCAN+rVV10's, and it had no search of its own for other sites or paths.", "search": "The learned potential PET-MAD-S v1.6.0, corrected to this case's 14 r²SCAN+rVV10 points, proposed the structures. From 7 unlike places it found 2 sites and traced 5 paths between sites. Exchange with the surface's atoms isn't covered. Every energy here is DFT's, but which sites a saddle joins, and the stability of each point in other directions, rest on that corrected potential.", "left_out": "The energies have no zero-point or thermal part, and no spin–orbit coupling. The cell is neutral, and the surface has no defects but those named."}, "known_errors": ["Against 87 measured barriers on flat faces, mostly of metals, r²SCAN+rVV10's median error is 26% (0.08 eV), more often too high than too low, which misses our mark of 20%. Between cases that share an adatom or a substrate and differ by over 0.1 eV, it has the right order in 169 of 186 pairs, with a mean error of 47% of the mean difference. The measurements have errors too, and those of different laboratories sometimes differ severalfold. On the 67 that all three have, the median errors are 25% in r²SCAN+rVV10, 26% in PBEsol and 19% in RPBE.", "Against 26 measured adsorption energies of metal atoms, nearly all on metals, r²SCAN+rVV10's median error is 26% (0.53 eV; always guessing the measured median gives 15%), and it binds too strongly in 21. That misses our mark of 10%.", "A harder search from other starts, begun on another potential, was made for 24 random cases of this sort. It changed none of 31 barriers by over 0.03 eV, and 2 more had a value in only one of the searches. Rearranged structures are only met by chance, and it met one over 0.1 eV below the usual search's lowest in 1 of those cases. In one its lowest site was 1.6 eV (20%) higher.", "In 15 random cases on flat metals, two more layers with a finer k-mesh and more vacuum changed barriers by a mean of 0.01 eV (2% of their mean size) and at most 0.03 eV, and adsorption energies by a mean of 0.04 eV (1% or less of their mean size) and at most 0.14 eV. In 1 case the larger cell gave no barrier. In one more the two cells' lowest sites were unlike structures, 2.8 eV apart.", "In 11 random cases on flat metals, a wider cell changed barriers by a mean of 0.01 eV (3% of their mean size) and at most 0.07 eV, and adsorption energies by a mean of 0.04 eV (1% of their mean size) and at most 0.11 eV. In one more the two cells' lowest sites were unlike structures, 1.1 eV apart."], "meanings": "An adsorption energy is from the clean slab and the free atom, and is negative where the atom binds. A barrier for hopping is the highest saddle on the lowest route that was found from the adatom's lowest site to a copy of it, less that site's energy. A structure counts as rearranged, and not as a site, if an atom of the slab has left its place, or if the adatom lies over 2 Å below where it would touch the slab from above (by covalent radii).", "energies_eV": {"barrier for hopping, in the easiest direction": {"r²SCAN+rVV10": 0.239, "PBEsol": 0.2, "RPBE": 0.166}, "barrier for hopping, in any other direction": {"r²SCAN+rVV10": 0.662, "PBEsol": 0.598, "RPBE": 0.362}, "adsorption energy": {"r²SCAN+rVV10": -2.178, "PBEsol": -2.861, "RPBE": -1.936}}, "agreement_between_methods": ["The barrier for hopping spans 0.073 eV among these 3 methods, or 36% of their mean size.", "The adsorption energy spans 0.925 eV among these 3 methods, or 40% of their mean size.", "They agree on the sign of each energy that more than one of them gives."], "rates_per_second": {"about": "At 25, 100, 250 and 400 °C, for crossing one copy of that saddle from the site that its barrier counts from, by transition-state theory with no tunnelling or recrossing. Every method takes r²SCAN+rVV10's prefactors, which treat the adatom alone, on a held slab, as a quantum harmonic oscillator. The prefactors haven't been checked against measurements, and an error of 0.1 eV in a barrier changes a rate 49-fold at 25 °C and 5.6-fold at 400 °C.", "hopping, in the easiest direction": {"prefactor": "4.4e12, 4.5e12, 4.5e12, 4.5e12 (from vibrations of 6.9, 7.3 and 11.1 THz at the site, and 11.1 and 11.1 THz across the saddle)", "note": "The barrier is under 3 kT from 400 °C in RPBE. The motion is then no longer by separate hops, and the rate is only a scale.", "r²SCAN+rVV10": "4.1e8, 2.7e9, 2.2e10, 7.3e10", "PBEsol": "1.9e9, 8.9e9, 5.3e10, 1.4e11", "RPBE": "7.0e9, 2.6e10, 1.1e11, 2.6e11", "fastest_over_slowest": "17, 9.7, 5, 3.5"}, "hopping, in any other direction": {"prefactor": "2.0e12, 2.2e12, 2.4e12, 2.4e12 (from vibrations of 6.9, 7.3 and 11.1 THz at the site, and 12.5 and 17.6 THz across the saddle)", "r²SCAN+rVV10": "1.3e1, 2.5e3, 9.9e5, 2.7e7", "PBEsol": "1.6e2, 1.8e4, 4.1e6, 8.1e7", "RPBE": "1.5e6, 2.8e7, 7.7e8, 4.7e9", "fastest_over_slowest": "1.2e5, 1.1e4, 7.8e2, 1.8e2"}}, "routes_in_r²SCAN+rVV10": {"barrier for hopping, in the easiest direction": "The route runs along the close-packed rows. On the corrected potential the route has 2 moves, of 1.5 and 1.5 Å, and advances by (-2.9, 0.0) Å.", "barrier for hopping, in any other direction": "The route runs across the close-packed rows. On the corrected potential the route has 1 move, of 4.1 Å, and advances by (0.0, 4.1) Å."}, "sites_and_saddles_in_r²SCAN+rVV10": {"lowest site": {"place": "a hollow of the trough", "nearest_neighbours_A": "1 Ag at 2.18, 1 Ag at 2.30, 3 Ag at 2.31", "height_over_the_clean_slab's_outermost_atom_A": 0.51, "most_displaced_atom_of_the_slab": "Ag, by 0.34 Å", "adatom's_Bader_charge_e": -0.98, "adatom's_Hirshfeld_moment_muB": 0.0, "change_in_the_work_function_eV": 0.19, "atoms_around_the_adatom_A": "N 0.00 0.00 0.00; Ag 0.00 0.00 -2.18; Ag -1.43 -1.75 -0.42; Ag 1.44 -1.75 -0.42; Ag 1.43 1.75 -0.42; Ag -1.43 1.76 -0.42; Ag 2.95 0.00 -1.96; Ag -2.95 0.00 -1.96; Ag 1.46 -2.08 -3.34; Ag -1.46 -2.08 -3.34; Ag 1.46 2.08 -3.34; Ag -1.46 2.08 -3.34"}, "saddle of the hop in the easiest direction": {"energy_over_the_lowest_site_eV": 0.239, "place": "0.6 Å from a long bridge, in the trough", "nearest_neighbours_A": "1 Ag at 2.13, 2 Ag at 2.15", "height_over_the_clean_slab's_outermost_atom_A": 0.43, "most_displaced_atom_of_the_slab": "Ag, by 0.20 Å", "adatom's_Bader_charge_e": -0.92, "adatom's_Hirshfeld_moment_muB": 0.0, "change_in_the_work_function_eV": 0.18, "adatom's_rough_share_of_the_motion_along_the_path": 0.7, "atoms_around_the_adatom_A": "N 0.00 0.00 0.00; Ag -0.87 0.00 -1.95; Ag 0.68 -2.00 -0.36; Ag 0.67 2.01 -0.36; Ag 2.08 0.00 -1.75; Ag -2.23 -1.96 -0.42; Ag -2.23 1.97 -0.42; Ag 0.62 -2.06 -3.25; Ag 0.62 2.07 -3.25; Ag 3.55 -2.06 -0.42; Ag 3.55 2.06 -0.42; Ag -3.74 0.00 -1.80"}, "saddle of the hop in another direction": {"energy_over_the_lowest_site_eV": 0.662, "place": "0.5 Å from a short bridge, on a row", "nearest_neighbours_A": "2 Ag at 2.01, 1 Ag at 2.09", "height_over_the_clean_slab's_outermost_atom_A": 0.0, "most_displaced_atom_of_the_slab": "Ag, by 0.54 Å", "adatom's_Bader_charge_e": -0.94, "adatom's_Hirshfeld_moment_muB": 0.0, "change_in_the_work_function_eV": 0.1, "adatom's_rough_share_of_the_motion_along_the_path": 0.84, "atoms_around_the_adatom_A": "N 0.00 0.00 0.00; Ag -1.85 -0.74 0.25; Ag 1.86 -0.72 0.24; Ag 0.01 1.60 -1.35; Ag 0.01 -2.43 -1.25; Ag -1.45 -0.49 -2.77; Ag 1.46 -0.49 -2.78; Ag -2.89 1.52 -1.29; Ag 2.90 1.52 -1.30; Ag -1.44 3.62 0.00; Ag 1.46 3.62 0.00; Ag -2.93 -2.59 -1.39; Ag 2.94 -2.59 -1.39"}, "other site 1": {"energy_over_the_lowest_site_eV": 0.137, "place": "a long bridge, in the trough", "nearest_neighbours_A": "2 Ag at 2.13, 2 Ag at 2.20", "height_over_the_clean_slab's_outermost_atom_A": 0.29, "most_displaced_atom_of_the_slab": "Ag, by 0.11 Å", "adatom's_Bader_charge_e": -0.93, "adatom's_Hirshfeld_moment_muB": 0.0, "change_in_the_work_function_eV": 0.13, "atoms_around_the_adatom_A": "N 0.00 0.00 0.00; Ag 0.00 -2.12 -0.22; Ag 0.00 2.12 -0.23; Ag -1.49 0.00 -1.62; Ag 1.49 0.00 -1.62; Ag -2.91 -2.08 -0.29; Ag 2.91 2.08 -0.29; Ag 2.91 -2.08 -0.29; Ag -2.91 2.08 -0.29; Ag 0.00 -2.05 -3.10; Ag 0.00 2.05 -3.10"}}, "in_the_other_searches": {"PBEsol": {"lowest site": {"place": "a hollow of the trough", "nearest_neighbours_A": "1 Ag at 2.16, 4 Ag at 2.29", "size_of_the_adatom's_moment_muB": 0.0}, "saddle of the easiest hop": {"place": "0.6 Å from a long bridge, in the trough", "nearest_neighbours_A": "3 Ag at 2.12", "size_of_the_adatom's_moment_muB": 0.0}}}, "clean_surface": {"work_function_eV": {"r²SCAN+rVV10": 4.19, "PBEsol": 4.29, "RPBE": 3.98}, "top_layer's_d_band_centre_from_the_Fermi_level_eV": {"r²SCAN+rVV10": {"Ag": -4.32}}}, "free_atom": {"moment_muB": {"r²SCAN+rVV10": 3.0, "PBEsol": 3.0, "RPBE": 3.0}}, "run_times": ["r²SCAN+rVV10 relaxation of a bulk metal in the DFT code (1 atoms): 8 s on 8 vCPUs (AMD EPYC).", "r²SCAN+rVV10 relaxation of a clean slab (84 atoms): 518 s on 16 vCPUs (AMD EPYC).", "search for sites and paths on the learned potential PET-MAD-S v1.6.0 (85 atoms): 338 s on 8 vCPUs (AMD EPYC).", "r²SCAN+rVV10 single points that steer the search in the DFT code, 3 runs (85 atoms): 11 to 28 s each on one H100.", "search for sites and paths on the learned potential PET-MAD-S v1.6.0, corrected to the DFT points so far, 6 runs (85 atoms): 239 to 665 s each on 8 vCPUs (AMD EPYC, Intel Xeon).", "r²SCAN+rVV10 points that settle a minimum, and its search for lower states, in the DFT code, 2 runs (85 atoms): 50 to 51 s each on one H100.", "r²SCAN+rVV10 points that settle a saddle, and its search for lower states, in the DFT code, 2 runs (85 atoms): 68 to 72 s each on one H100.", "r²SCAN+rVV10 single point of a clean slab, with the search for lower states, in the DFT code (84 atoms): 33 s on one H100.", "r²SCAN+rVV10 states of a free atom in the DFT code (1 atoms): 41 s on 8 vCPUs (AMD EPYC).", "r²SCAN+rVV10 single points for the adatom's vibrations in the DFT code, 3 runs (85 atoms): 26 to 37 s each on one H100.", "PBEsol relaxation of a bulk metal in the DFT code (1 atoms): 8 s on 8 vCPUs (AMD EPYC).", "PBEsol relaxation of a clean slab, 2 runs (84 atoms): 24 to 316 s each on 16 vCPUs (AMD EPYC).", "PBEsol single point of a clean slab, with the search for lower states, in the DFT code (84 atoms): 29 s on one H100.", "PBEsol states of a free atom in the DFT code (1 atoms): 15 s on 8 vCPUs (AMD EPYC).", "PBEsol points that settle a minimum, and its search for lower states, in the DFT code, 2 runs (85 atoms): 34 to 59 s each on one H100.", "PBEsol points that settle a saddle, and its search for lower states, in the DFT code, 3 runs (85 atoms): 42 to 144 s each on one H100.", "PBEsol single points that steer the search in the DFT code, 2 runs (85 atoms): 15 to 17 s each on one H100.", "RPBE relaxation of a bulk metal in the DFT code (1 atoms): 8 s on 8 vCPUs (AMD EPYC).", "RPBE relaxation of a clean slab, 2 runs (84 atoms): 24 to 328 s each on 16 vCPUs (AMD EPYC).", "RPBE single point of a clean slab, with the search for lower states, in the DFT code (84 atoms): 26 s on one H100.", "RPBE states of a free atom in the DFT code (1 atoms): 16 s on 8 vCPUs (AMD EPYC).", "RPBE points that settle a minimum, and its search for lower states, in the DFT code, 2 runs (85 atoms): 33 to 39 s each on one H100.", "RPBE points that settle a saddle, and its search for lower states, in the DFT code, 2 runs (85 atoms): 40 to 56 s each on one H100."]}